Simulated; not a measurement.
{"formula": "TlTiSnCl6", "space_group": "C2/c", "property": "Mössbauer parameters", "of": {"nucleus": "119Sn"}, "method": {"name": "r²SCAN+rVV10", "program": "dft", "known_error": "In our tests its isomer shifts missed 27 measured ones by 0.12 mm/s on average, and its splittings were typically a quarter off, and too large for tin(II)."}, "notes": ["The parameters are for atoms at rest. Velocities are for the γ ray of 23.87 keV. They are calculated without the U, on the structure and in the magnetic order that r²SCAN+U+rVV10 gave. The splitting has the sign of eQVzz, for the excited level's tabulated quadrupole moment Q of −132 mb (Stone, IAEA, INDC(NDS)-0833, 2021).", "The hyperfine field rests on the calculated magnetic order, leaves out its orbital and dipolar parts, and isn't given as a value. At Sb in Pd₂MnSb it was 15% too large (Phys. Rev. C 13, OSTI 7362589).", "The isomer shift is against CaSnO₃ or SnO₂, from the density at the nucleus by a straight line that is fitted to the measured shifts of 27 sites. How well it ranks similar crystals hasn't been tested.", "Spin–orbit coupling is left out, which can move the gradients at and beside Tl and Sn. In our tests it moved some heavy elements' by next to nothing, and Bi's in Bi₂Se₃ by over half.", "The gradients are those of the magnetic state, whose order, uneven filling of the orbitals or slight distortion can give a site a gradient or an asymmetry that the structure's symmetry forbids.", "Where the asymmetry is near 1, the signs and Vzz's axis say little.", "The remaining notes are on the crystal's structure and ground state.", "In our tests on five chlorides and bromides, the gap in r²SCAN with a U was up to 1.5 eV too narrow.", "r²SCAN+U+rVV10 can choose the wrong magnetic order, or give one to a crystal that really has none.", "A U can give moments to a compound with one d electron that really has none, as it does the metal SrVO₃, and VO₂, whose ions really pair.", "With a U, an order of the d orbitals can distort a crystal far more than it really does."], "caution": "The crystal's structure or ground state is in some doubt; see the notes after the results.", "structure": {"cell": {"a": 7.5, "b": 11.019, "c": 12.665, "beta": 92.72}, "sites": [["Tl", "4a", 0, 0, 0], ["Ti", "4e", 0, 0.338, 0.25], ["Sn", "4e", 0, 0.6916, 0.25], ["Cl", "8f", 0.1443, 0.4963, 0.8557], ["Cl", "8f", 0.179, 0.1899, 0.3564], ["Cl", "8f", 0.223, 0.3327, 0.1222]], "relaxed_in": "r²SCAN+U+rVV10 (U = 1.4 eV on Ti)", "starting_structure": "a calculated one from the Alexandria database"}, "values": {"sites": {"Sn": {"isomer_shift_mm_per_s": 4.09, "quadrupole_splitting_mm_per_s": 0.58, "Vzz_1e21_V_per_m2": -6.2, "asymmetry": 0.88, "Vzz_axis": "along b", "contact_hyperfine_field_T": null}}}, "ground_state": {"method": "r²SCAN+U+rVV10", "program": "dft", "energy_above_hull_meV_per_atom": 44, "magnetic_order": "ferromagnetic", "kind_of_order_is_decided_in_this_method": false}, "notes_on_the_results": {"notes": ["At Sn the calculation gives a contact hyperfine field of −9.7 T, counted as positive along the crystal's net spin moment.", "By Löwdin's projections, Sn's valence shell holds 1.92 s and 1.35 p electrons, of which the p orbital along the axis of Vzz holds 0.48 electrons, and the two across it 0.43 each on average. These counts move charge from anions to cations, so they compare only between sites with like neighbours, and to about 0.03 electron. In our tests an imbalance of under 0.2 electron followed the gradient poorly. In a few test crystals an s electron was worth about +3.6 mm/s of shift, and a p electron −0.4.", "The remaining notes are on the crystal's structure and ground state.", "The crystal's relaxation moved far from the starting structure.", "The crystal's relaxation began in space group P-31c with 18 atoms in the primitive cell, and didn't keep that symmetry.", "The magnetic order is undecided, since the lowest states are too close to rank with confidence.", "The gap depends on the order: in r²SCAN+U+rVV10 and on the same k-points, another state, with opposed spins and no net moment, has a gap that is 0.15 eV wider.", "The electrons with a U may settle in several states, and this is the lowest that a search found in this cell."]}, "run_times": {"this_property": ["r²SCAN+rVV10 single point, 3 runs (18 atoms, spin-polarised): from 34 s to 56 s (both of those: 96 k-points) on 16 vCPUs, summing to 2.1 min.", "r²SCAN+rVV10 single point with electric field gradients (18 atoms, 96 k-points, spin-polarised): 50 s on 16 vCPUs (Intel Xeon).", "Together these used 47 vCPU-minutes."]}}